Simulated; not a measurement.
{"formula": "NiCo3Te8", "space_group": "R-3m", "property": "orbital make-up of the electronic states", "method": {"name": "r²SCAN+rVV10, with Löwdin's projections of the states", "program": "our DFT code", "known_error": "In our tests on 61 crystals, our DFT code and VASP agreed within 0.05 eV on a centre and 1 point on a share nine times in ten, but another choice of orbitals often changes a share by 10 to 60% of itself, and typically moves a centre by 0.1 eV, or by 0.3 for an early metal's d and 0.7 for a metal's p."}, "notes": ["Our DFT code projects the states on free atoms' orbitals, made orthogonal by Löwdin's method, and our own script averages over energy, so counts and shares are approximate.", "A shell's centre is the mean energy of the middle 80% of its filled states, over all its element's atoms, and its marks are the means around their 10% and 90% points. Its count includes its share of the bonds, so a formally empty shell has one too.", "Energies are from the Fermi level, and states are counted down to −12 eV, or −17 for Te 5s and Te 5p. A shell may have gaps between its marks, so its centre is a mean and needn't be a level. Weight in a distant band can pull a mark far out, and the centre too.", "Densities of states are of both spins, and are converged to about 5%, except beside narrow peaks and in dips. Those at the Fermi level are averaged over about 0.1 eV, so beside a steep edge they take in its tail.", "The rest of the states lies in shells that aren't named, such as most elements' outer s, or in no orbital, as between the atoms. Most metals' empty p shells aren't projected on, so their neighbours' counts and shares take in part of that weight.", "These states are calculated without spin–orbit coupling, which would split Te 5p."], "structure": {"cell": {"a": 7.417, "c": 17.811}, "sites": [["Ni", "3a", 0, 0, 0], ["Co", "9e", 0.5, 0, 0], ["Te", "6c", 0, 0, 0.2564], ["Te", "18h", 0.1645, 0.8355, 0.5905]], "relaxed_in": "r²SCAN+rVV10", "starting_structure": "a calculated one from the Alexandria database"}, "values": {"filled_shells": {"Ni 3d": {"electrons_per_atom": 8.8, "centre_eV": -2.52, "lower_mark_eV": -4.0, "upper_mark_eV": -1.4}, "Co 3d": {"electrons_per_atom": 8.0, "centre_eV": -1.69, "lower_mark_eV": -3.6, "upper_mark_eV": -0.7}, "Te 5s": {"electrons_per_atom": 1.9, "centre_eV": -11.51, "lower_mark_eV": -12.9, "upper_mark_eV": -7.8}, "Te 5p": {"electrons_per_atom": 4.2, "centre_eV": -3.27, "lower_mark_eV": -5.5, "upper_mark_eV": -0.8}}, "states_at_the_fermi_level_per_eV_per_atom": 0.4, "mean_states_per_eV_per_atom_in_ranges_from_the_fermi_level": {"−1.5 to 0 eV": 1.17, "−0.3 to 0 eV": 0.43, "0 to 0.3 eV": 0.4, "0 to 1.5 eV": 0.5}, "shares_at_the_fermi_level_percent": {"Te 5p": 62, "Co 3d": 28, "Ni 3d": 5, "Te 5s": 1, "the rest": 4}, "states_at_the_fermi_level_per_eV_per_atom_of_its_element": {"Ni 3d": 0.25, "Co 3d": 0.44, "Te 5s": 0.007, "Te 5p": 0.37}}, "ground_state": {"method": "r²SCAN+rVV10", "program": "our DFT code", "energy_above_hull_meV_per_atom": 34, "magnetic_order": "none"}, "notes_on_the_results": {"notes": ["Within 1.5 eV of the Fermi level the density of states, per eV and atom and averaged over about 0.1 eV, is highest (2.19) at −1.10 eV. It stays above half of that from −1.48 to −0.73 eV. Within 1.5 eV of the Fermi level it is lowest (0.38) at +0.15 eV."]}, "run_times": {"this_property": ["Our DFT code, r²SCAN+rVV10 single point with density of states (12 atoms, 6×6×6 k-mesh, 11×11×11 k-mesh for the density of states): 33 s on 16 vCPUs (AMD EPYC)."]}}